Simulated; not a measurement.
{"material": "5 layers of WSe₂, stacked as AbA CaC BcB CbC BaB", "series": ["5 layers of WSe₂: the stacking changes"], "method": "Plane-wave PAW DFT in VASP, with static nuclei and a dipole correction, for a free-standing stack. It's relaxed in r²SCAN+rVV10 at 380 eV and 12×12 k-points, and again in each of rev-vdW-DF2, optB86b-vdW and LDA, on that method's own lattice. The lattice is the lone layer's. HSE06-D3(BJ) gives single points on the r²SCAN+rVV10 structures, at 350 eV and 6×6 k-points. Levels are generalised Kohn–Sham ones, on the mesh and the lines of symmetry, or for HSE06 on its mesh and at the main method's edges and valleys. Spin–orbit coupling is left out unless it's named, and starts with spin were tried in r²SCAN+rVV10. Each layer's type of structure is assumed, and it may never have been made in that form. The stacking is chosen, and keeps its threefold symmetry. It needn't be the lowest. The FFT grids are set by hand, so that compared runs share them, and VASP warns wherever one is under its accurate size.", "definitions": "A stacking's letters are its planes' sites from the bottom, with capitals for the anions and a space between layers. Two layers are parallel if the sites run the same way from the first plane of each to its second. The binding energy is against the layers alone on the same lattice, per area of one interface, and a spacing is between the facing planes of atoms. The potential's step is the electrostatic potential in the vacuum above less that below, and so is positive where the dipole points up. An electron's vacuum level is that much higher below than above. The polarisation is the dipole per area, which is ε₀ times the step. The moved electrons are those that cross the middle of a gap as the layers are put together.", "known_errors": ["Against measurements, r²SCAN+rVV10's mean absolute error, as a share of their mean, is 16% for the steps of BN's and four dichalcogenides' parallel stacks of 2 to 6 layers (chiefly Wang et al., arXiv:2108.07659, and Cao et al., arXiv:2407.20303; 14 values, mostly too low; 18% in changes between like cases, with 13 of 16 the right way; mark met); 0.3% for hexagonal layers' lattice constants, against their bulk crystals' (11 values, mostly too high; 2.2% in changes between like cases, with 53 of 53 the right way; mark met); 1.6% for the distances between layers' middles, against their bulk crystals' (13 values, mostly too high; 3.4% in changes between like cases, with 67 of 67 the right way; mark met). The marks are our own, and were set beforehand.", "r²SCAN+rVV10's steps are 10% off measured ones in bilayers and 20% in thicker stacks, for BN and dichalcogenides. It puts MoS₂'s above those of WS₂, MoSe₂ and WSe₂, where the one study of all four puts it lowest.", "The LDA has no long-range dispersion. Its binding energies in an early sample of bilayers differ from r²SCAN+rVV10's by 34% (144 cases, mostly below, and 50% at worst).", "Band edges and gaps weren't checked against measurements. These methods' gaps, HSE06's included, are usually under a free layer's quasiparticle gap."], "layers": [{"layer": "WSe₂", "structure": "trigonal prismatic (H)", "r²SCAN+rVV10": {"own_lattice_constant_A": 3.303, "strain_percent": 0.0, "size_of_its_own_step_V": 0.0}}], "each_layer_against_the_one_below": ["parallel", "parallel", "antiparallel", "parallel"], "lattice_constant_A": {"r²SCAN+rVV10": 3.303, "rev-vdW-DF2": 3.299, "optB86b-vdW": 3.297, "LDA": 3.252}, "binding_energy_meV_per_A2": {"r²SCAN+rVV10": 22.04, "LDA": 12.68}, "spacings_from_the_bottom_A": {"r²SCAN+rVV10": [3.278, 3.271, 3.259, 3.279], "rev-vdW-DF2": [3.185, 3.186, 3.178, 3.186], "optB86b-vdW": [3.198, 3.198, 3.188, 3.199], "LDA": [3.08, 3.089, 3.073, 3.083]}, "potential's_step_mV": {"r²SCAN+rVV10": 48.9, "rev-vdW-DF2": 53.4, "optB86b-vdW": 50.9, "LDA": 65.5, "HSE06-D3(BJ)": 46.1}, "methods_agree_on_its_sign": "yes", "polarisation_pC_per_m": {"r²SCAN+rVV10": 0.433, "rev-vdW-DF2": 0.473, "optB86b-vdW": 0.451, "LDA": 0.58, "HSE06-D3(BJ)": 0.408}, "rise_of_the_mean_potential_at_the_atoms_from_each_layer_to_the_next_mV": {"r²SCAN+rVV10": [54.6, 48.4, -0.2, -53.9], "rev-vdW-DF2": [62.0, 52.5, -0.1, -61.1], "rev-vdW-DF2 with spin–orbit coupling": [61.2, 51.8, -0.1, -60.1], "optB86b-vdW": [58.5, 50.1, -0.1, -57.7], "LDA": [77.8, 64.3, 0.0, -76.7], "HSE06": [52.1, 45.6, -0.2, -51.4]}, "electrons_moved_up_across_each_gap_1e12_per_cm2": {"r²SCAN+rVV10": [-1.49, -1.45, 0.01, 1.49]}, "gap_eV": {"r²SCAN+rVV10": 1.228, "rev-vdW-DF2": 1.037, "rev-vdW-DF2 with spin–orbit coupling": 0.905, "optB86b-vdW": 1.063, "LDA": 0.948, "HSE06": 1.622}, "valence_and_conduction_edges_against_the_vacuum_above_eV": {"r²SCAN+rVV10": [-5.088, -3.86], "rev-vdW-DF2": [-5.111, -4.074], "rev-vdW-DF2 with spin–orbit coupling": [-5.032, -4.127], "optB86b-vdW": [-5.073, -4.01], "LDA": [-5.093, -4.146], "HSE06": [-5.262, -3.64]}, "their_places": {"r²SCAN+rVV10": ["Γ, with 13%, 38%, 31%, 15% and 3% on the layers from the bottom", "0.53 of the way from Γ to K, with 3%, 15%, 39%, 34% and 9% on the layers from the bottom"], "rev-vdW-DF2 with spin–orbit coupling": ["K, with 99%, 1%, 0%, 0% and 0% on the layers from the bottom", "0.56 of the way from Γ to K, with 7%, 28%, 48%, 15% and 2% on the layers from the bottom"], "HSE06": ["Γ, with 12%, 37%, 32%, 16% and 3% on the layers from the bottom", "0.53 of the way from Γ to K, with 3%, 16%, 38%, 34% and 9% on the layers from the bottom"]}, "r²SCAN+rVV10_structure": {"cell_A": [[2.8606, -1.6516, 0.0], [2.8606, 1.6516, 0.0], [0.0, 0.0, 44.0]], "fractional_positions": {"Se": "0.0000 0.0000 0.1618; 0.0000 0.0000 0.2376; 0.6667 0.6667 0.3121; 0.6667 0.6667 0.3879; 0.3333 0.3333 0.4622; 0.3333 0.3333 0.5380; 0.6667 0.6667 0.6121; 0.6667 0.6667 0.6879; 0.3333 0.3333 0.7624; 0.3333 0.3333 0.8382", "W": "0.3333 0.3333 0.1997; 0.0000 0.0000 0.3500; 0.6667 0.6667 0.5001; 0.3333 0.3333 0.6500; 0.0000 0.0000 0.8003"}}, "run_times": ["r²SCAN+rVV10 relaxation in VASP, 3 runs (3 atoms): 64 to 112 s each on 8 vCPUs (AMD EPYC).", "r²SCAN+rVV10 relaxation in VASP (15 atoms): 1,250 s on 16 vCPUs (AMD EPYC).", "r²SCAN+rVV10 single point and bands in VASP (15 atoms): 368 s on 32 vCPUs (AMD EPYC).", "rev-vdW-DF2 relaxation in VASP, 2 runs (3 atoms): 71 to 74 s each on 8 vCPUs (AMD EPYC).", "rev-vdW-DF2 relaxation in VASP (15 atoms): 330 s on 16 vCPUs (AMD EPYC).", "rev-vdW-DF2 single point and bands in VASP (15 atoms): 211 s on 16 vCPUs (AMD EPYC).", "rev-vdW-DF2 single point and bands with spin–orbit coupling in VASP (15 atoms): 892 s on 32 vCPUs (AMD EPYC).", "optB86b-vdW relaxation in VASP, 2 runs (3 atoms): 71 to 81 s each on 8 vCPUs (AMD EPYC, Intel Xeon).", "optB86b-vdW relaxation in VASP (15 atoms): 338 s on 16 vCPUs (Intel Xeon).", "optB86b-vdW single point and bands in VASP (15 atoms): 149 s on 16 vCPUs (Intel Xeon).", "LDA relaxation in VASP, 2 runs (3 atoms): 26 to 29 s each on 8 vCPUs (AMD EPYC).", "LDA relaxation in VASP (15 atoms): 498 s on 16 vCPUs (AMD EPYC).", "LDA single point and bands in VASP (15 atoms): 269 s on 16 vCPUs (AMD EPYC).", "r²SCAN+rVV10 single points with spin in VASP (15 atoms): 1,183 s on 16 vCPUs (Intel Xeon).", "r²SCAN+rVV10 single points of the layers, together and alone, in VASP (15 atoms): 492 s on 16 vCPUs (Intel Xeon).", "HSE06-D3(BJ) single point in VASP (15 atoms): 1,088 s on 32 vCPUs (AMD EPYC)."]}